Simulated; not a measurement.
{"formula": "BaBiAsO6", "space_group": "P312", "property": "band gap", "method": {"name": "HSE06, without phonons or spin–orbit coupling, but for the values that name the coupling", "program": "dft", "known_error": "In our tests on 150 semiconductors to which it gave 1 to 4 eV, HSE06 missed the measured gap by 0.3 eV on average, and was up to about 1 eV too narrow in ionic ones."}, "notes": ["HSE06's band edges were sought on its k-mesh, at points where the ground state's bands lie at or near their edges, and where its own levels pointed to a narrower gap. So a place that symmetry doesn't fix is usually taken from those bands, and is only rough.", "The change that spin–orbit coupling makes to the gap is from HSE06 made self-consistent with it.", "Coordinates of k are in the reciprocal axes of the conventional cell."], "structure": {"cell": {"a": 5.277, "c": 5.786}, "sites": [["Ba", "1a", 0, 0, 0], ["Bi", "1d", "1/3", "2/3", 0.5], ["As", "1f", "2/3", "1/3", 0.5], ["O", "6l", 0.4003, 0.0355, 0.6898]], "relaxed_in": "r²SCAN", "starting_structure": "a calculated one from the Alexandria database"}, "values": {"band_gap_eV": 3.19, "gap_type": "indirect", "valence_top_at": "near k = (0.16, 0.15, 0.12)", "conduction_bottom_at": "Γ", "least_direct_gap_eV": 3.25, "least_direct_gap_at": "Γ", "band_gap_with_spin_orbit_eV": 3.21, "least_direct_gap_with_spin_orbit_eV": 3.27}, "ground_state": {"method": "r²SCAN", "program": "dft", "energy_above_hull_meV_per_atom": 106, "band_gap_eV": 2.21, "band_gap_with_spin_orbit_eV": 2.24, "magnetic_order": "none"}, "run_times": {"this_property": ["HSE06 single point with band energies, 2 runs (9 atoms): 17 s (48 k-points, bands at 2 k-points) and 18 s (81 k-points, bands at 5 k-points) on 16 vCPUs (AMD EPYC).", "HSE06+SOC single point with band energies (9 atoms, 48 k-points, bands at 2 k-points): 1.8 min on 16 vCPUs (AMD EPYC).", "Together these used 38 vCPU-minutes."]}}